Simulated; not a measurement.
{"formula": "LaIrZn2Al", "space_group": "Imm2", "property": "optical response and colour of a metal", "method": {"name": "r²SCAN", "program": "dft", "known_error": "In our tests on 21 metals, its reflectance near 633 nm missed the measured one by 4 percentage points in the median, but by 19 to 28 in copper, TiN and AuAl₂, and in an earlier test by 38 in VN."}, "notes": ["The spectrum is that of independent particles, without local fields or spin–orbit coupling. The free electrons' damping isn't calculated, but taken as 0.1 eV. The transitions between bands are smeared by 0.1 eV, and their lifetimes, which would smooth peaks and dips, are left out.", "A reflectance is a flat surface's at normal incidence, and the colour is that of its mirror reflection in daylight. They and ε are means over polarisations. The film is free-standing and has that mean ε, and the sunlight is AM1.5G. The sphere is far smaller than the wavelength, and a value for a range is a mean over photon energy.", "r²SCAN misplaces the f levels of La, so the transitions from or to them are unreliable.", "The lowest plasmon is taken as the first energy at which ε₁ rises through zero with an ε₂ under 2, or under 5 if that zero is sharp. The strongest peak of energy loss can lie far higher. Over 8 eV ε₁ often grazes zero, so the plasmon can be many eV wide, and another zero could have counted. Its energy hasn't been tested against measurement."], "structure": {"cell": {"a": 4.041, "b": 4.282, "c": 11.15}, "sites": [["La", "2a", 0, 0, 0], ["Ir", "2a", 0, 0, 0.3876], ["Zn", "2a", 0, 0, 0.6155], ["Zn", "2b", 0, 0.5, 0.2574], ["Al", "2b", 0, 0.5, 0.7577]], "relaxed_in": "r²SCAN", "starting_structure": "a calculated one from the Alexandria database"}, "values": {"unscreened_plasma_energy_of_free_electrons_eV": 4.89, "least_unscreened_plasma_energy_over_polarisations_eV": 3.37, "polarisation_of_plasmon_and_onset": "along a", "lowest_plasmon_eV": 13.79, "interband_onset_eV": null, "reflectance_percent": {"450 nm": 51, "550 nm": 56, "633 nm": 63, "650 nm": 65}, "permittivity_at_633_nm": {"ε1": -8.7, "ε2": 14}, "interband_ε2": {"0.5 eV": 75, "0.75 eV": 71, "1 eV": 54, "1.25 eV": 34, "1.5 eV": 23, "2 eV": 13, "3 eV": 11, "5 eV": 6.2}, "plasmonic_quality_−ε1/ε2_at_633_nm": 0.65, "colour_CIELAB": {"L*": 80, "a*": 2, "b*": 5, "C*": 5}, "sunlight_absorbed_by_an_opaque_piece_percent": 33, "daylight_through_a_10_nm_film_percent": 31, "width_of_hyperbolic_range_eV": 0.0, "absorption_of_a_small_sphere_in_water_um2_per_um3": {"400 to 700 nm": 20, "700 to 1350 nm": 3.6}, "mean_interband_ε2_from_800_to_2500_nm": 51}, "ground_state": {"method": "r²SCAN", "program": "dft", "energy_above_hull_meV_per_atom": 106, "magnetic_order": "none"}, "notes_on_the_results": {"notes": ["The free electrons' plasma energy is 4.89 eV (5.9 along a, 5.1 along b and 3.4 along c). The plasmon is given for light polarised along a, where the crystal conducts best. With the transitions between bands, the lowest plasmon lies at 13.79 eV, where that polarisation's ε₁ rises through zero and ε₂, with the free electrons' part, is 0.85.", "For light polarised along a, the ε₂ of the transitions between bands is already over 1 at 0.3 eV, the lowest energy that is looked at, so no onset is given. A clear window, in which it stays under 1 just above the plasmon, is looked for only where the plasmon lies under 5 eV.", "At 633 nm, depending on the polarisation, it reflects 66% along a, 61% along b and 63% along c, a contrast of 5 points.", "The absorption of a small sphere of it in water has no strong, clear peak between 0.5 and 5 eV, but rises to 81 μm² per μm³ by 5 eV. The sphere's plasmon needs ε₁ near −3.5 and a small ε₂.", "From 0.36 eV to 0.74 eV, ε₁ is negative for one polarisation and positive for another. But to count as hyperbolic it has to be larger in size than ε₂ in both, and no such range is 0.05 eV wide. Within that stretch it comes nearest at 0.52 eV, where ε is −93 + 97i along a, −55 + 87i along b and 20 + 90i along c."]}, "run_times": {"this_property": ["r²SCAN single point with independent-particle optics (5 atoms, 648 k-points, 324-point k-mesh for the optics, 76 bands, k·p interpolation between the k-points): 1.8 min on 4 vCPUs (Intel Xeon)."]}}